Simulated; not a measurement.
{"material": "perovskite SrTiO₃ with 1 Cd for Sr in 8 formula units, stress-free", "wanted": "its permittivity, soft modes and gap, as a capacitor's dielectric", "series": ["perovskite SrTiO₃ with 1 M for Sr in 8 formula units, stress-free: M changes", "perovskite SrTiO₃ with n times 1 Cd for Sr, in the lowest arrangement found, stress-free: the share changes", "perovskite SrTiO₃ with n times 1 Cd for Sr, with its cations in a quasi-random order, stress-free: the share changes", "perovskite ATiO₃ with 1 Cd for A in 8 formula units, stress-free: A changes", "perovskite SrMO₃ with 1 Cd for Sr in 8 formula units, stress-free: M changes"], "method": "Plane-wave PAW DFT in VASP 6.6.1 (a patched build, r10), at 0 K and without spin, in a neutral periodic cell, Sr₇CdTi₈O₂₄. It has a cutoff of 600 eV, mostly the GW potentials, a correction for Pulay stress, and 8 k-points, moved a quarter of a step off Γ. The learned potential PET-MAD searched for distortions from 34 shaken starts, and PBEsol relaxed its lowest 2 minima and went on from the lowest. Each functional relaxed the atoms and the lattice itself, and went on downhill wherever a vibration at Γ was unstable, alone or with a strain, whose stiffness was taken from the learned potential. So only distortions with this cell's period were tried. Force constants are by central differences: along all 117 directions in PBEsol, and along the soft and polar ones (19 in r²SCAN+rVV10 and 26 in the LDA) in the others, with PBEsol's between the rest. Optical permittivities and Born charges are by perturbation theory, which VASP doesn't have for meta-GGAs. So each permittivity that is labelled r²SCAN+rVV10 has that functional's structure and forces, but PBEsol's optical part and Born charges on that structure. For fields of 1 MV/cm, the atoms are relaxed at fixed strain under the field's forces on their zero-field Born charges, with the symmetry that the field leaves. Gaps are on a finer mesh through Γ. A hybrid's is for the r²SCAN+rVV10 structure, as PBEsol's gap there plus the hybrid's change from it on a coarse mesh. The dielectric-dependent hybrid is PBE0 with its share of exact exchange set to 1 over PBEsol's mean optical permittivity there.", "definitions": "Permittivities are relative and at fixed strain, for one domain with classical ions at 0 K, and have no part from moving walls, hopping defects or carriers. a, b and c are the conventional axes of the ideal perovskite structure, as this cell deforms them. Where it shears them, values along a, b and c are along the three perpendicular directions that lie nearest to them. A mean is a third of the trace. A numerical range is for every force constant being 0.1 eV/Å² stiffer or softer, and a permittivity is given as over a value where a direction that carries a dipole is too flat to resolve. The permittivity between two fields is the change in electric displacement over the change in field, each applied to the relaxed cell. An axis's soft mode is the lowest transverse vibration that gives at least a tenth of the ions' permittivity along it, or else the one that gives most. Where several give about a tenth, a slight change in the forces can change which that is. A negative frequency is an imaginary one. A polar distortion is one that allows a polarisation which the ions on their ideal sites wouldn't, and may be only a dopant's off-centring. Shifts are from the nearest ideal sites, less the anions' mean shift. Their polarisation has no part from the electrons, and includes that of the atoms that move around a dopant or vacancy, which isn't ferroelectricity. Space groups hold within 0.012 Å, and coordinations are Hoppe's effective ones. A cell's framework is the bonds of the cations on Ti's sites, up to 1.3 times each one's mean length. The cell counts as its phase while it keeps most of the ideal framework's bonds, gains few others, and keeps roughly its shape, so it may be tilted, distorted, or rebuilt around a dopant.", "known_errors": ["Against measurements, where the first method is judged by marks that were set beforehand. In these checks alone, a cell with any polar distortion counts as having a 1/ε of 0, since none of the measured crystals is ferroelectric.", "1/ε of titanates and KTaO₃ at room temperature, in r²SCAN+rVV10, PBEsol and the LDA: 5 values are off by a mean 46%, 61% and 32%, or with signs −43%, −61% and −12% (mark 20%). That misses. Scored again afterwards, with each polar cell's own permittivity: 5 values are off by a mean 36%, 42% and 32%, or with signs −33%, −41% and −12%.", "1/ε of rutile, titanates and BaZrO₃ under 50 K, in r²SCAN+rVV10, PBEsol and the LDA: 6 values are off by a mean 32%, 49% and 31%, or with signs −27%, −49% and −2.7% (mark 20%). That misses.", "1/ε between undoped oxides or their axes, in r²SCAN+rVV10, PBEsol and the LDA: 20 changes are off by 23%, 24% and 26% of their mean size (mark 50%); the sign is right in 20, 20 and 20 of 20 (mark 80%). That passes. Scored again afterwards, with each polar cell's own permittivity: 20 changes are off by 24%, 26% and 26% of their mean size; the sign is right in 20, 19 and 20 of 20.", "1/ε with doping or alloying, in rutile, perovskites and MgO, where Al in rutile has only a sign, in r²SCAN+rVV10, PBEsol and the LDA: 7 changes are off by 132%, 122% and 136% of their mean size (mark 50%); the sign is right in 8, 5 and 7 of 10 (mark 80%). That misses. Scored again afterwards, with each polar cell's own permittivity: 7 changes are off by 62%, 72% and 63% of their mean size; the sign is right in 8, 6 and 7 of 10.", "Whether a crystal, alloy or strained film is ferroelectric when cold, in r²SCAN+rVV10, PBEsol and the LDA: it's right in 17, 15 and 17 of 19 (mark 80%). That passes.", "SrTiO₃'s permittivity between ±1 MV/cm at room temperature, from a fit that is probably extrapolated, and which of two directions in rutile a field lowers more, in r²SCAN+rVV10, PBEsol and the LDA: 1 value is off by 39%, 54% and 17%, or with signs 39%, 54% and 17% (mark 30%); the sign is right in 1, 1 and 1 of 1 (mark 100%). That misses.", "Undoped oxides' soft modes at room temperature, in r²SCAN+rVV10, PBEsol and the LDA: 11 values are off by a mean 17%, 27% and 15%, or with signs −14%, −27% and −9% (mark 15%). That misses.", "Undoped oxides' lattice constants at room temperature, in r²SCAN+rVV10, PBEsol and the LDA: 12 values are off by a mean 0.2%, 0.3% and 1.2%, or with signs −0.2%, −0.3% and −1.2% (mark 0.5%). That passes.", "Undoped oxides' optical permittivity, which for the first method is PBEsol's on its structure, in r²SCAN+rVV10, PBEsol and the LDA: 7 values are off by a mean 15%, 16% and 15%, or with signs 15%, 16% and 15% (mark 10%). That misses.", "Undoped oxides' gaps, mostly optical ones, in HSE06, the dielectric-dependent hybrid, r²SCAN+rVV10, PBEsol and the LDA: 18 values are off by a mean 8%, 6%, 29%, 42% and 40%, or with signs −2.6%, 3.0%, −29%, −42% and −40% (mark 10%); 11 changes are off by 38%, 20%, 38%, 48% and 43% of their mean size (mark 50%); the sign is right in 10, 11, 10, 9 and 10 of 11 (mark 80%). That passes.", "Undoped SrTiO₃ is slightly ferroelectric here in r²SCAN+rVV10 and PBEsol, but not in the LDA, so a change that undoes this can raise its permittivity. The real crystal isn't polar even when cold, because of its ions' quantum motion, which is left out here.", "A ferroelectric cell's permittivity is that of one frozen domain. So a dopant or strain that makes it more polar can lower it here, and yet raise it at room temperature, by bringing the Curie point nearer. No such permittivity has a check against measurements.", "A finer k-mesh moved a soft mode's force constant by up to 0.1 eV/Å² in rutile, anatase and SrTiO₃, which is about 3% of a permittivity of 100, and 30% of one of 1,000. Equivalent axes can differ by as much. Four cases were repeated whole on finer meshes, which moved their gaps by under 1%.", "In the first 63 repeats in Quantum ESPRESSO, with other potentials, PBEsol's 1/ε differed by a median 3%. Soft crystals differed more: KTaO₃'s permittivity was about 330 here and 2,500 there, and BaO's 109 and 75.", "A doped cell is one arrangement, and not an average over them. So the arrangement, and the cell's shape, can decide the sign of a change, and of a trend with the share.", "The learned potential slightly favours polar forms. Of the first 135 cells that were searched again from another seed, two ended lower, by 1 and 4 meV per formula unit. "], "doubts": ["Some of these results are doubtful; see the notes after them."], "static_permittivity_along_a_b_c": {"r²SCAN+rVV10": [268, 630, 268], "PBEsol": [185, 620, 185], "LDA": [1040, 327, 1040]}, "mean_static_permittivity": {"r²SCAN+rVV10": 387, "PBEsol": 330, "LDA": 800}, "principal_static_permittivities": {"r²SCAN+rVV10": [188, 345, 630], "PBEsol": [130, 239, 620], "LDA": [327, 1040, 1040]}, "optical_permittivity_along_a_b_c": {"PBEsol on the r²SCAN+rVV10 structure": [6.27, 6.52, 6.27], "PBEsol": [6.19, 6.49, 6.19], "LDA": [6.43, 6.59, 6.43]}, "along b (the most polarisable axis in PBEsol)": {"static_permittivity's_numerical_range": {"r²SCAN+rVV10": [510, 830], "PBEsol": [500, 830], "LDA": [294, 371]}, "permittivity_between_fields_of_±1_MV_per_cm": {"r²SCAN+rVV10": 207, "PBEsol": 211, "LDA": 174}, "polarisation_gained_in_each_field_uC_per_cm2": {"r²SCAN+rVV10": [18.21, 18.21], "PBEsol": [18.59, 18.59], "LDA": [15.36, 15.36]}, "energy_stored_in_each_field_J_per_cm3": {"r²SCAN+rVV10": [6.04, 6.04], "PBEsol": [6.1, 6.1], "LDA": [5.88, 5.88]}}, "soft_mode_along_a_b_c_per_cm": {"r²SCAN+rVV10": [55, 55, 55], "PBEsol": [75, 55, 75], "LDA": [45, 77, 45]}, "its_share_of_the_ions'_permittivity": {"r²SCAN+rVV10": [0.2, 0.41, 0.2], "PBEsol": [0.11, 0.63, 0.11], "LDA": [0.95, 0.6, 0.95]}, "the_cell's_lowest_and_highest_optical_vibration_per_cm": {"PBEsol": [55, 806]}, "gap_eV": {"r²SCAN+rVV10": 2.52, "PBEsol": 2.17, "LDA": 2.12, "HSE06": 3.64, "dielectric-dependent hybrid": 3.54}, "dielectric-dependent_hybrid's_share_of_exact_exchange": 0.157, "space_group": {"r²SCAN+rVV10": "C2, with a polar distortion", "PBEsol": "C2, with a polar distortion", "LDA": "P-4m2"}, "a_b_c_A": {"r²SCAN+rVV10": [3.885, 3.885, 3.885], "PBEsol": [3.881, 3.878, 3.881], "LDA": [3.836, 3.851, 3.836]}, "angles_deg": {"r²SCAN+rVV10": [90.0, 90.0, 90.0], "PBEsol": [90.0, 90.0, 90.0], "LDA": [90.0, 90.0, 90.0]}, "volume_per_formula_unit_A3": {"r²SCAN+rVV10": 58.62, "PBEsol": 58.4, "LDA": 56.67}, "mean_polar_shift_of_Ti_along_a_b_c_A": {"r²SCAN+rVV10": [-0.046, 0.0, 0.046], "PBEsol": [-0.058, 0.0, 0.058], "LDA": [0.0, 0.0, 0.0]}, "polarisation_of_the_ions'_shifts_by_formal_charges_uC_per_cm2": {"r²SCAN+rVV10": 9.6, "PBEsol": 12.1, "LDA": 0.0}, "mean_angle_at_the_anions_that_join_octahedra_deg": {"r²SCAN+rVV10": 165.7, "PBEsol": 164.5, "LDA": 164.1}, "what_explains_them_in_r²SCAN+rVV10": {"by_element": {"Sr": {"mean_bond_A": 2.691, "shortest_bond_A": 2.518, "coordination": 10.6, "largest_shift_A": 0.08, "mean_PBEsol_born_charge_along_a_b_c_e": [2.53, 2.56, 2.53]}, "Cd": {"mean_bond_A": 2.539, "shortest_bond_A": 2.344, "coordination": 7.8, "largest_shift_A": 0.07, "mean_PBEsol_born_charge_along_a_b_c_e": [2.56, 2.78, 2.56]}, "Ti": {"mean_bond_A": 1.953, "shortest_bond_A": 1.889, "coordination": 5.9, "largest_shift_A": 0.08, "mean_PBEsol_born_charge_along_a_b_c_e": [6.93, 7.28, 6.93]}, "O": {"largest_shift_A": 0.37, "mean_PBEsol_born_charge_along_a_b_c_e": [-3.15, -3.29, -3.15]}}, "framework's_bonds": {"ideal": 48, "lost": 0, "new": 0}, "valence_edge": {"over_the_mean_potential_at_the_oxygen_cores_eV": 122.13, "elements'_shares": {"O": 0.97}}, "conduction_edge": {"over_the_mean_potential_at_the_oxygen_cores_eV": 124.65, "elements'_shares": {"Ti": 0.93}}}, "changes": {"from": "perovskite SrTiO₃, stress-free", "1000 over the mean static permittivity": {"r²SCAN+rVV10": 1.1, "PBEsol": -0.1, "LDA": -0.2, "methods_agree_on_the_sign": "too close to tell"}, "the permittivity between fields of ±1 MV/cm along the most polarisable axis": {"r²SCAN+rVV10": -32.0, "PBEsol": -56.0, "LDA": -21.0, "methods_agree_on_the_sign": "yes"}, "the gap, in eV": {"r²SCAN+rVV10": 0.14, "PBEsol": 0.05, "LDA": 0.14, "HSE06": 0.15, "dielectric-dependent hybrid": 0.12, "methods_agree_on_the_sign": "yes"}}, "second_code": {"method": "PBEsol in Quantum ESPRESSO 7.5, with PseudoDojo's norm-conserving potentials at 100 Ry, on VASP's PBEsol structure and k-points. It has its own optical permittivity, Born charges and forces, with the ions free only along VASP's responses to fields. A negative inverse means that this structure is unstable there.", "1000_over_each_principal_static_permittivity": {"VASP": [1.6, 4.2, 7.7], "Quantum ESPRESSO": [2.0, 4.5, 8.0]}, "mean_optical_permittivity": {"VASP": 6.29, "Quantum ESPRESSO": 6.22}, "its_pressure_less_VASP's_GPa": -0.5}, "r²SCAN+rVV10_structure": {"cell_A": [[7.769, -0.001, -0.002], [-0.001, 7.77, -0.001], [-0.002, -0.001, 7.769]], "fractional_positions": {"Sr": "0.9975 0.0075 0.0017; 0.9987 0.5093 0.0019; 0.9993 0.5000 0.5007; 0.4987 0.0000 0.0013; 0.4983 0.9925 0.5025; 0.4972 0.5000 0.0028; 0.4981 0.4907 0.5013", "Cd": "0.9956 0.0000 0.5044", "Ti": "0.2473 0.2466 0.2572; 0.2464 0.2486 0.7523; 0.2428 0.7534 0.2527; 0.2444 0.7534 0.7539; 0.7461 0.2466 0.2556; 0.7470 0.2488 0.7533; 0.7477 0.7514 0.2536; 0.7467 0.7512 0.7530", "O": "0.2200 0.2619 0.9968; 0.0018 0.2244 0.2859; 0.2675 0.0000 0.2325; 0.2832 0.2409 0.4977; 0.0019 0.2212 0.7094; 0.2699 0.9996 0.7631; 0.2782 0.7388 0.9981; 0.0023 0.7591 0.2168; 0.2387 0.5000 0.2613; 0.2141 0.7756 0.4982; 0.0023 0.7609 0.7802; 0.2368 0.4994 0.7348; 0.7819 0.2643 0.9970; 0.5019 0.2612 0.2218; 0.7369 0.0004 0.2301; 0.7198 0.2391 0.4977; 0.5019 0.2632 0.7745; 0.7347 0.0000 0.7653; 0.7255 0.7368 0.9981; 0.5032 0.7381 0.2800; 0.7652 0.5006 0.2632; 0.7906 0.7788 0.4981; 0.5030 0.7357 0.7181; 0.7670 0.5000 0.7330"}}, "notes_on_the_results": {"doubts": ["In r²SCAN+rVV10 and PBEsol a vibration that carries a dipole is so soft that the static permittivity along b (the most polarisable axis in PBEsol) is uncertain by more than 20%.", "The cell has a polar distortion in r²SCAN+rVV10 and PBEsol but not in the LDA, so their static permittivities lie on opposite sides of a polar instability.", "In r²SCAN+rVV10 and PBEsol the cell is polar, so its permittivity may be a frozen ferroelectric's, and far from that at room temperature."]}, "run_times": ["a search with the learned potential PET-MAD (40 atoms): 373 s on 16 vCPUs (AMD EPYC).", "PBEsol permittivity and Born charges by perturbation theory in Quantum ESPRESSO (40 atoms): 4,143 s on 32 vCPUs (Intel Xeon).", "PBEsol forces on displaced atoms in Quantum ESPRESSO, 3 runs (40 atoms): 641 to 781 s each on 32 vCPUs (AMD EPYC, Intel Xeon)."]}